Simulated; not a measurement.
{"material": "amorphous SiO₂/largely crystalline HfO₂ with an oxide layer of 75% Nb and 25% Dy", "family": "dipole layers between amorphous silica and largely crystalline hafnia", "design": {"dopant": "Dy", "codopant": "Nb", "share": 75}, "added_cations_1e14_per_cm2": {"Dy": 1.81, "Nb": 5.44}, "method": "Learned potentials made this structure. NEP89 quenched the two films, and PET-MAD relaxed them, and then, with every mass set to 25 u, melted the middle of the stack at 5000 K, held it at 3200 K for 4.5 ps, cooled it to 1400 K in 9 ps and then to 100 K, and relaxed it. r²SCAN in our DFT code at 500 eV (PAW, Γ point, dipole correction) then relaxed it for up to 12 steps, towards 0.12 eV/Å. Atoms tagged 0 stayed where the potentials put them, and those tagged 2 moved as one body. The undoped stacks' and crystalline oxides' values were calculated beforehand in our DFT code, with the same PAW files. A threshold shift is the vacuum step of a blank, which is the same stack with a layer of HfO₂, less this stack's. The learned potential is poor for open 4f shells, so it melted Y in place of Dy, and only the DFT relaxation tells the two apart. There Dy is trivalent, with its 4f electrons held in the core, so their levels are left out of the gap.", "check_against_measurements": "This method missed its check: for six elements, differences between mean shifts were 0.32 V off, where 0.25 was allowed and predicting no change gives 0.44. That supports a large change's direction, and not its size. The other quantities are unchecked. Measured with Dy alone, in other stacks: about −0.25 V from a 1 nm cap, of which an unknown share reached the interface (Van Elshocht et al., Journal of Vacuum Science and Technology B 27, 209, 2009). No measured shift was compared for Nb.", "limits": "There is no silicon channel, gate metal or fixed charge, and the layer was put at the interface by hand. The potentials have no explicit long-range electrostatics. PET-MAD's energies favour large dipoles more than r²SCAN's do, so it probably exaggerates differences between layers. The slab's free faces can set its gap. The melt's height is fixed by an assumed volume for each oxide, which the added thickness mostly repeats.", "note": "This is one small glass. Its step scatters from glass to glass by 0.6 to 1.2 V, depending on the layer, so only the mean of many is a prediction. A state's shares are as our DFT code divides it among the atoms, and another division would give other shares.", "caution": "Some of these results are doubtful; see the notes after them.", "zero_of_the_shifts": "The blank only adds HfO₂ to HfO₂, which should shift nothing, yet its vacuum step lies 0.26 ± 0.05 V from that of the stack with no layer, for an unknown cause. So the zero of these shifts is unsure by about that much, and those from the blank were mostly more negative than the measured ones. This layer's mean shift is negative from the blank and positive from the stack with no layer, so the calculation doesn't show which way it moves a threshold.", "threshold_shift_of_all_cells_V": {"mean": -0.151, "standard_error": 0.07, "cells": 128, "mean_from_the_stack_with_no_layer": 0.113}, "r2SCAN": {"vacuum_step_hafnia_less_silica_eV": -0.897, "slab_gap_eV": 3.335, "highest_filled_state_shares": {"Si": 0.0, "O": 0.94, "Hf": 0.06, "Nb": 0.0, "Dy": 0.0}, "lowest_empty_state_shares": {"Si": 0.01, "O": 0.32, "Hf": 0.02, "Nb": 0.64, "Dy": 0.01}, "threshold_shift_V": -0.263, "largest_force_left_eV_per_angstrom": 0.112, "dopants": {"Dy": {"effective_coordination_number": 5.61, "oxygen_bond_angstrom": 2.303, "share_of_its_oxygens_on_Si": 0.25, "share_of_its_oxygens_on_Hf": 0.42}, "Nb": {"effective_coordination_number": 4.48, "oxygen_bond_angstrom": 1.908, "share_of_its_oxygens_on_Si": 0.3, "share_of_its_oxygens_on_Hf": 0.52}}, "Si_O_Si_bridges": 43, "oxygens_on_one_Si": 10, "O_O_bonds": 0}, "structure_from_the_learned_potentials": {"cell_angstrom": [10.5, 10.5, 30.0], "elements": "Si Si O O Si O Si O Si Si O O O O O O Si O O Si O O Si O O O O O Si O O O O Si O O Si Si O O Si O Si Si O O Si Si O O O O O O Si O O O O O O O Si O O Si O Si Si O O Si O O O O O O Hf O Hf O O O Hf O O O O O O O Hf O O Hf O O O Hf O Hf Hf Hf Hf O Hf O Hf Hf O Hf O O O O O Hf O O Hf Hf O O Hf Hf O O O O O O O O O Hf Hf O O O Hf O Hf Hf O O Nb Nb O O O O Nb O O Dy Dy O O O Nb Nb O O O Nb O O O O", "tags": "01010000111000011101111001001111111001100001110001010110001110011110111022211112211121111122122211112122122121122121211221212111121112221121111211111111111111111111111111", "positions_angstrom": [[4.026, 0.804, 6.186], [8.998, 4.357, 10.642], [7.85, 9.579, 5.34], [7.74, 0.052, 14.518], [6.425, 9.243, 6.097], [7.815, 1.216, 8.554], [9.622, 6.257, 6.015], [5.628, 2.714, 8.833], [7.373, 7.521, 13.359], [2.328, 1.954, 11.18], [2.464, 8.922, 15.388], [0.784, 2.546, 5.495], [5.471, 4.987, 5.546], [0.204, 5.222, 5.315], [9.85, 6.064, 7.634], [8.229, 5.695, 10.049], [7.274, 2.631, 9.036], [1.934, 9.791, 9.478], [6.724, 6.075, 7.607], [7.188, 5.284, 8.88], [10.305, 4.319, 9.675], [3.446, 4.283, 10.145], [2.65, 5.665, 10.482], [9.876, 7.841, 5.668], [8.093, 5.905, 5.506], [6.05, 0.691, 12.522], [2.8, 4.302, 5.434], [1.184, 4.244, 7.508], [8.712, 9.363, 15.132], [8.582, 0.371, 12.081], [1.627, 6.108, 9.293], [2.279, 1.84, 9.552], [1.732, 4.411, 14.601], [4.715, 4.057, 9.127], [5.812, 5.077, 9.716], [3.598, 0.368, 7.719], [8.024, 10.09, 8.463], [2.816, 7.244, 12.246], [5.988, 8.369, 13.446], [4.524, 2.376, 6.03], [1.084, 0.961, 5.798], [5.212, 10.276, 5.713], [9.383, 9.387, 5.91], [8.736, 9.452, 11.323], [9.422, 4.439, 12.198], [3.803, 1.872, 11.822], [1.238, 4.073, 5.896], [2.177, 0.593, 8.508], [4.113, 4.438, 7.687], [4.712, 10.347, 15.844], [6.049, 7.687, 5.699], [3.544, 7.352, 13.639], [2.629, 0.649, 5.317], [7.955, 9.462, 9.919], [7.514, 0.954, 13.17], [6.734, 9.429, 7.7], [9.28, 9.691, 7.515], [1.032, 0.646, 7.386], [7.985, 3.053, 10.465], [3.655, 6.917, 10.854], [1.952, 8.604, 11.998], [10.432, 10.447, 5.217], [4.257, 4.004, 6.129], [1.49, 0.602, 11.729], [7.748, 3.905, 8.144], [1.309, 9.646, 10.953], [10.27, 9.274, 10.88], [0.467, 5.274, 8.528], [4.597, 1.16, 13.083], [10.166, 9.484, 14.482], [1.538, 3.224, 11.751], [6.55, 6.152, 6.013], [5.46, 9.835, 23.972], [7.926, 8.416, 22.629], [2.91, 9.958, 24.085], [3.71, 10.32, 13.429], [7.27, 2.791, 20.472], [0.002, 1.173, 21.957], [2.269, 4.654, 16.555], [10.433, 9.986, 24.128], [9.762, 1.412, 23.775], [5.885, 8.633, 19.088], [0.245, 8.265, 22.143], [8.24, 8.187, 12.166], [9.529, 4.749, 23.642], [3.457, 6.258, 16.838], [5.496, 4.978, 18.549], [0.882, 8.711, 17.834], [5.272, 5.134, 21.901], [0.225, 4.852, 21.999], [3.021, 6.616, 24.012], [7.95, 4.564, 22.458], [2.482, 1.307, 19.708], [0.525, 3.075, 23.921], [8.394, 6.441, 24.103], [6.681, 10.02, 22.402], [2.04, 9.93, 20.452], [4.084, 3.587, 16.436], [9.559, 5.896, 19.133], [0.644, 4.698, 19.592], [5.489, 1.359, 22.166], [3.823, 8.783, 20.153], [4.165, 8.298, 23.523], [1.855, 3.071, 22.396], [5.727, 1.62, 19.834], [2.678, 8.325, 22.109], [1.566, 10.021, 22.478], [4.183, 2.873, 20.15], [4.217, 1.112, 23.776], [9.05, 1.355, 20.269], [7.394, 6.99, 17.802], [9.587, 8.091, 23.68], [0.334, 6.501, 23.984], [4.32, 6.784, 19.803], [2.755, 4.863, 22.168], [0.16, 3.97, 17.364], [5.742, 1.802, 24.783], [3.759, 4.917, 20.124], [1.65, 3.06, 20.449], [8.612, 3.021, 24.484], [6.891, 6.39, 22.585], [7.982, 4.639, 19.874], [8.0, 0.931, 23.054], [1.829, 6.151, 20.358], [4.284, 4.999, 23.677], [5.234, 7.043, 17.896], [7.209, 0.188, 20.529], [5.228, 8.564, 21.765], [0.939, 6.364, 16.575], [3.441, 3.076, 23.846], [9.2, 9.566, 19.543], [7.449, 6.584, 20.62], [1.893, 5.846, 11.978], [5.513, 6.828, 23.959], [2.695, 1.207, 22.254], [1.648, 6.525, 22.414], [6.08, 3.758, 17.035], [8.558, 1.418, 18.296], [5.973, 4.354, 24.463], [3.507, 8.469, 18.129], [10.159, 10.223, 17.901], [2.371, 1.59, 15.316], [7.744, 8.169, 19.359], [6.802, 2.869, 23.544], [4.326, 0.198, 19.923], [9.472, 4.773, 14.779], [0.559, 3.848, 13.291], [2.2, 7.85, 16.866], [0.153, 2.214, 13.792], [7.637, 2.582, 13.307], [8.72, 9.354, 16.754], [6.675, 4.929, 15.461], [9.324, 2.557, 16.998], [10.375, 1.162, 16.391], [4.837, 2.073, 14.38], [9.212, 5.959, 16.876], [1.349, 0.164, 14.114], [0.404, 1.113, 19.235], [8.16, 7.823, 14.774], [5.246, 7.828, 16.0], [4.546, 8.793, 14.62], [7.806, 4.312, 14.104], [9.571, 3.4, 20.084], [5.74, 1.959, 17.819], [2.448, 4.494, 18.567], [3.934, 1.536, 16.192], [7.274, 5.917, 13.133], [2.942, 1.295, 17.832], [7.978, 4.188, 17.913], [7.939, 2.798, 15.824]]}, "structure_after_r2SCAN": {"cell_angstrom": [10.5, 10.5, 30.0], "elements": "Si Si O O Si O Si O Si Si O O O O O O Si O O Si O O Si O O O O O Si O O O O Si O O Si Si O O Si O Si Si O O Si Si O O O O O O Si O O O O O O O Si O O Si O Si Si O O Si O O O O O O Hf O Hf O O O Hf O O O O O O O Hf O O Hf O O O Hf O Hf Hf Hf Hf O Hf O Hf Hf O Hf O O O O O Hf O O Hf Hf O O Hf Hf O O O O O O O O O Hf Hf O O O Hf O Hf Hf O O Nb Nb O O O O Nb O O Dy Dy O O O Nb Nb O O O Nb O O O O", "tags": "01010000111000011101111001001111111001100001110001010110001110011110111022211112211121111122122211112122122121122121211221212111121112221121111211111111111111111111111111", "positions_angstrom": [[4.026, 0.804, 6.186], [9.007, 4.351, 10.64], [7.85, 9.579, 5.34], [7.785, 0.011, 14.509], [6.425, 9.243, 6.097], [7.815, 1.216, 8.554], [9.622, 6.257, 6.015], [5.628, 2.714, 8.833], [7.453, 7.49, 13.352], [2.358, 1.938, 11.158], [2.542, 8.903, 15.29], [0.784, 2.546, 5.495], [5.471, 4.987, 5.546], [0.204, 5.222, 5.315], [9.85, 6.064, 7.634], [8.241, 5.69, 10.047], [7.273, 2.63, 9.033], [1.974, 9.779, 9.462], [6.724, 6.075, 7.607], [7.197, 5.283, 8.878], [10.316, 4.32, 9.677], [3.451, 4.294, 10.133], [2.666, 5.685, 10.447], [9.876, 7.841, 5.668], [8.093, 5.905, 5.506], [6.115, 0.674, 12.496], [2.8, 4.302, 5.434], [1.184, 4.244, 7.508], [8.732, 9.334, 15.18], [8.653, 0.333, 12.086], [1.629, 6.122, 9.269], [2.262, 1.848, 9.534], [1.716, 4.367, 14.574], [4.722, 4.059, 9.123], [5.821, 5.073, 9.712], [3.598, 0.368, 7.719], [8.024, 10.09, 8.463], [2.86, 7.243, 12.203], [6.079, 8.353, 13.402], [4.524, 2.376, 6.03], [1.084, 0.961, 5.798], [5.212, 10.276, 5.713], [9.383, 9.387, 5.91], [8.786, 9.424, 11.307], [9.446, 4.405, 12.193], [3.856, 1.845, 11.741], [1.238, 4.073, 5.896], [2.177, 0.593, 8.508], [4.113, 4.438, 7.687], [4.789, 10.367, 15.746], [6.049, 7.687, 5.699], [3.629, 7.338, 13.572], [2.629, 0.649, 5.317], [7.975, 9.456, 9.921], [7.574, 0.918, 13.162], [6.734, 9.429, 7.7], [9.28, 9.691, 7.515], [1.032, 0.646, 7.386], [7.988, 3.055, 10.457], [3.667, 6.947, 10.787], [1.981, 8.605, 11.998], [10.432, 10.447, 5.217], [4.257, 4.004, 6.129], [1.526, 0.584, 11.7], [7.749, 3.902, 8.139], [1.347, 9.629, 10.929], [10.312, 9.254, 10.837], [0.467, 5.274, 8.528], [4.646, 1.145, 13.014], [10.222, 9.45, 14.621], [1.579, 3.197, 11.762], [6.55, 6.152, 6.013], [5.482, 9.901, 23.894], [7.948, 8.482, 22.551], [2.933, 10.025, 24.007], [3.777, 10.294, 13.342], [7.276, 2.853, 20.395], [0.027, 1.248, 21.887], [2.307, 4.687, 16.51], [10.456, 10.052, 24.05], [9.784, 1.478, 23.697], [5.89, 8.679, 19.016], [0.269, 8.323, 22.073], [8.349, 8.152, 12.174], [9.551, 4.816, 23.564], [3.48, 6.284, 16.785], [5.524, 5.001, 18.514], [0.906, 8.796, 17.715], [5.306, 5.173, 21.828], [0.248, 4.91, 21.928], [3.044, 6.682, 23.935], [7.972, 4.63, 22.38], [2.5, 1.371, 19.634], [0.548, 3.141, 23.844], [8.417, 6.508, 24.025], [6.704, 10.086, 22.324], [2.045, 9.989, 20.371], [4.092, 3.593, 16.355], [9.565, 5.942, 19.046], [0.647, 4.742, 19.512], [5.512, 1.426, 22.088], [3.834, 8.834, 20.082], [4.187, 8.364, 23.446], [1.877, 3.137, 22.318], [5.742, 1.662, 19.763], [2.7, 8.391, 22.031], [1.589, 10.088, 22.401], [4.193, 2.912, 20.074], [4.239, 1.178, 23.698], [9.067, 1.428, 20.214], [7.39, 7.006, 17.768], [9.609, 8.157, 23.602], [0.357, 6.568, 23.906], [4.329, 6.821, 19.757], [2.778, 4.929, 22.09], [0.156, 4.019, 17.315], [5.765, 1.868, 24.706], [3.764, 4.957, 20.065], [1.672, 3.131, 20.378], [8.635, 3.088, 24.406], [6.913, 6.456, 22.508], [7.974, 4.72, 19.798], [8.023, 0.998, 22.976], [1.834, 6.193, 20.277], [4.307, 5.065, 23.6], [5.257, 7.071, 17.86], [7.218, 0.223, 20.439], [5.251, 8.624, 21.696], [0.962, 6.403, 16.518], [3.463, 3.142, 23.769], [9.243, 9.65, 19.507], [7.484, 6.674, 20.542], [1.928, 5.86, 11.944], [5.536, 6.894, 23.882], [2.717, 1.273, 22.177], [1.67, 6.592, 22.337], [6.08, 3.784, 16.983], [8.554, 1.481, 18.249], [5.995, 4.421, 24.386], [3.512, 8.497, 18.074], [10.178, 10.292, 17.854], [2.404, 1.489, 15.262], [7.76, 8.27, 19.261], [6.824, 2.935, 23.466], [4.347, 0.246, 19.866], [9.462, 4.695, 14.794], [0.556, 3.766, 13.282], [2.22, 7.879, 16.793], [0.178, 2.122, 13.766], [7.703, 2.542, 13.289], [8.675, 9.351, 16.807], [6.64, 4.956, 15.405], [9.296, 2.627, 16.946], [10.342, 1.236, 16.349], [4.837, 2.095, 14.298], [9.218, 6.01, 16.808], [1.403, 0.079, 14.049], [0.414, 1.2, 19.161], [8.217, 7.782, 14.791], [5.263, 7.842, 15.958], [4.615, 8.793, 14.551], [7.796, 4.272, 14.101], [9.568, 3.47, 20.019], [5.742, 1.981, 17.74], [2.463, 4.52, 18.498], [3.976, 1.533, 16.122], [7.35, 5.892, 13.106], [2.965, 1.331, 17.77], [7.989, 4.235, 17.836], [7.855, 2.801, 15.79]]}, "notes_on_the_results": {"known_limit": "Where our DFT code holds a lanthanide's 4f shell in the core, it uses pslibrary's PAW files with an added f projector. That projector was set by agreement with VASP, so a repeat in VASP isn't wholly independent. "}, "run_times": ["melt and quench of 2 cells with the learned potential PET-MAD, 64 runs (170 atoms): 2,602 to 6,623 s each on 4 vCPUs (AMD EPYC, Intel Xeon).", "r²SCAN relaxation in our DFT code, 128 runs (170 atoms): 112 to 731 s each on 16 vCPUs (AMD EPYC, Intel Xeon).", "HSE06 single point in our DFT code, 4 runs (170 atoms): 587 to 910 s each on 16 vCPUs (AMD EPYC, Intel Xeon)."]}